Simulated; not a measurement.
{"series": "A molecule breaks one of a surface atom's bonds (the etchant: H₂O; the proton's relay: H₂O; the surface: Si(110), with one H on each top Si atom; the site: 1; the bond: to *SiH (a chain bond); the atom's bonds to the solid: 3)", "what_changes": "the atom's end groups", "about": "These values are gathered from the members' own records, and the series may have further members that aren't given here. A pair of members is compared in the methods that have both. The methods disagree on it if two put it in opposite orders, each by more than any stated margin, and it's otherwise too close to tell if one is within that margin. Signs are counted likewise. A percentage is null where the mean size is within the margin. Agreement between methods doesn't show that they're right.", "quantities": [{"quantity": "the barrier from the lowest earlier minimum on the surface to the saddle, in eV", "methods_and_checks": ["Plane-wave PAW DFT on slabs in VASP 6.6.1, with no zero-point terms. A learned potential proposed the structures, r²SCAN+rVV10 converged them, and any other method is a single point on those. Where 17 saddles from the same search were set against experiments, mostly for small molecules on silicon and metals, r²SCAN+rVV10's energy from the gas was off by 0.38 eV on average (70% of their mean size), and too low in 16. Against seven measured activation energies of eliminations from silanes, halodisilanes and germanes in the gas, r²SCAN+rVV10 with zero-point terms was off by 0.18 eV on average (8%), and missed our mark on the changes between like reactions (0.28 eV off, or about 100% of their mean size). On those molecules ωB97M-V (7%) and CCSD(T) (5%) met our marks. The highest step of one atom's removal didn't predict the measured activation energies of eight whole etches of Si and SiO₂, and missed our mark. Three of those, all by halogens or their atoms, had a stage for which no path to a stable product was found, and the other five were off by 0.8 eV on average (about 80%). These checks, and any counts of repeated searches, are from calculations in our DFT code, another code. The quickest 26 of 28 steps that were searched afresh in both codes had the same sort of outcome, though in one a search found only a part of the path. Their r²SCAN+rVV10 barriers and other energies differed by a mean 0.018 eV (under 2%), and by at most 0.05 eV but for two reaction energies (0.13 and 0.28 eV), whose searches probably found different products. The other 2 weren't compared. RPBE has no dispersion term, so can put a state that dispersion binds, as it does a large adsorbed molecule, far too high. The methods' agreement is therefore also counted without it. A value “on a cluster” is a hybrid's on the slab, corrected to the named method on a cluster that is cut from it, and so isn't independent of that hybrid's."], "members": [{"member": "(OH)", "note": "Its own record lists a doubt.", "r²SCAN+rVV10": 2.31, "CCSD(T) on a cluster": 2.67, "HSE06-D3(BJ)": 2.47, "rev-vdW-DF2": 2.26, "RPBE": 2.82, "ωB97M-V on a cluster": 2.52}, {"member": "H", "note": "Its own record lists a doubt.", "r²SCAN+rVV10": 1.92, "CCSD(T) on a cluster": 2.25, "HSE06-D3(BJ)": 1.95, "rev-vdW-DF2": 1.87, "RPBE": 2.37, "ωB97M-V on a cluster": 2.08}], "agreement": {"margin": 0.03, "all methods but CCSD(T) on a cluster and RPBE and ωB97M-V on a cluster": {"on_each_member's_sign": {"agree": 2, "disagree": 0}, "on_each_pair's_order": {"agree": 1, "disagree": 0}}, "all methods": {"on_each_member's_sign": {"agree": 2, "disagree": 0}, "on_each_pair's_order": {"agree": 1, "disagree": 0}}, "HSE06-D3(BJ) against r²SCAN+rVV10": {"on_each_member's_sign": {"agree": 2, "disagree": 0}, "on_each_pair's_order": {"agree": 1, "disagree": 0}, "mean_difference": 0.095, "mean_absolute_difference_as_percent_of_the_mean_size": 4.5, "mean_absolute_difference_in_changes_between_members_as_percent_of_their_mean_size": 33.3}, "rev-vdW-DF2 against r²SCAN+rVV10": {"on_each_member's_sign": {"agree": 2, "disagree": 0}, "on_each_pair's_order": {"agree": 1, "disagree": 0}, "mean_difference": -0.05, "mean_absolute_difference_as_percent_of_the_mean_size": 2.4, "mean_absolute_difference_in_changes_between_members_as_percent_of_their_mean_size": 0.0}, "CCSD(T) on a cluster against r²SCAN+rVV10": {"on_each_member's_sign": {"agree": 2, "disagree": 0}, "on_each_pair's_order": {"agree": 1, "disagree": 0}, "mean_difference": 0.345, "mean_absolute_difference_as_percent_of_the_mean_size": 16.3, "mean_absolute_difference_in_changes_between_members_as_percent_of_their_mean_size": 7.7}, "RPBE against r²SCAN+rVV10": {"on_each_member's_sign": {"agree": 2, "disagree": 0}, "on_each_pair's_order": {"agree": 1, "disagree": 0}, "mean_difference": 0.48, "mean_absolute_difference_as_percent_of_the_mean_size": 22.7, "mean_absolute_difference_in_changes_between_members_as_percent_of_their_mean_size": 15.4}, "ωB97M-V on a cluster against r²SCAN+rVV10": {"on_each_member's_sign": {"agree": 2, "disagree": 0}, "on_each_pair's_order": {"agree": 1, "disagree": 0}, "mean_difference": 0.185, "mean_absolute_difference_as_percent_of_the_mean_size": 8.7, "mean_absolute_difference_in_changes_between_members_as_percent_of_their_mean_size": 12.8}}}, {"quantity": "the largest rise on the whole way from the reactants to the products, any desorption included, in eV", "methods_and_checks": ["Plane-wave PAW DFT on slabs in VASP 6.6.1, with no zero-point terms. A learned potential proposed the structures, r²SCAN+rVV10 converged them, and any other method is a single point on those. Where 17 saddles from the same search were set against experiments, mostly for small molecules on silicon and metals, r²SCAN+rVV10's energy from the gas was off by 0.38 eV on average (70% of their mean size), and too low in 16. Against seven measured activation energies of eliminations from silanes, halodisilanes and germanes in the gas, r²SCAN+rVV10 with zero-point terms was off by 0.18 eV on average (8%), and missed our mark on the changes between like reactions (0.28 eV off, or about 100% of their mean size). On those molecules ωB97M-V (7%) and CCSD(T) (5%) met our marks. The highest step of one atom's removal didn't predict the measured activation energies of eight whole etches of Si and SiO₂, and missed our mark. Three of those, all by halogens or their atoms, had a stage for which no path to a stable product was found, and the other five were off by 0.8 eV on average (about 80%). These checks, and any counts of repeated searches, are from calculations in our DFT code, another code. The quickest 26 of 28 steps that were searched afresh in both codes had the same sort of outcome, though in one a search found only a part of the path. Their r²SCAN+rVV10 barriers and other energies differed by a mean 0.018 eV (under 2%), and by at most 0.05 eV but for two reaction energies (0.13 and 0.28 eV), whose searches probably found different products. The other 2 weren't compared. RPBE has no dispersion term, so can put a state that dispersion binds, as it does a large adsorbed molecule, far too high. The methods' agreement is therefore also counted without it. A value “on a cluster” is a hybrid's on the slab, corrected to the named method on a cluster that is cut from it, and so isn't independent of that hybrid's."], "members": [{"member": "(OH)", "note": "Its own record lists a doubt.", "r²SCAN+rVV10": 2.31, "CCSD(T) on a cluster": 2.67, "HSE06-D3(BJ)": 2.47, "rev-vdW-DF2": 2.26, "RPBE": 2.82, "ωB97M-V on a cluster": 2.52}, {"member": "H", "note": "Its own record lists a doubt.", "r²SCAN+rVV10": 1.92, "CCSD(T) on a cluster": 2.25, "HSE06-D3(BJ)": 1.95, "rev-vdW-DF2": 1.87, "RPBE": 2.37, "ωB97M-V on a cluster": 2.08}], "agreement": {"margin": 0.03, "all methods but CCSD(T) on a cluster and RPBE and ωB97M-V on a cluster": {"on_each_member's_sign": {"agree": 2, "disagree": 0}, "on_each_pair's_order": {"agree": 1, "disagree": 0}}, "all methods": {"on_each_member's_sign": {"agree": 2, "disagree": 0}, "on_each_pair's_order": {"agree": 1, "disagree": 0}}, "HSE06-D3(BJ) against r²SCAN+rVV10": {"on_each_member's_sign": {"agree": 2, "disagree": 0}, "on_each_pair's_order": {"agree": 1, "disagree": 0}, "mean_difference": 0.095, "mean_absolute_difference_as_percent_of_the_mean_size": 4.5, "mean_absolute_difference_in_changes_between_members_as_percent_of_their_mean_size": 33.3}, "rev-vdW-DF2 against r²SCAN+rVV10": {"on_each_member's_sign": {"agree": 2, "disagree": 0}, "on_each_pair's_order": {"agree": 1, "disagree": 0}, "mean_difference": -0.05, "mean_absolute_difference_as_percent_of_the_mean_size": 2.4, "mean_absolute_difference_in_changes_between_members_as_percent_of_their_mean_size": 0.0}, "CCSD(T) on a cluster against r²SCAN+rVV10": {"on_each_member's_sign": {"agree": 2, "disagree": 0}, "on_each_pair's_order": {"agree": 1, "disagree": 0}, "mean_difference": 0.345, "mean_absolute_difference_as_percent_of_the_mean_size": 16.3, "mean_absolute_difference_in_changes_between_members_as_percent_of_their_mean_size": 7.7}, "RPBE against r²SCAN+rVV10": {"on_each_member's_sign": {"agree": 2, "disagree": 0}, "on_each_pair's_order": {"agree": 1, "disagree": 0}, "mean_difference": 0.48, "mean_absolute_difference_as_percent_of_the_mean_size": 22.7, "mean_absolute_difference_in_changes_between_members_as_percent_of_their_mean_size": 15.4}, "ωB97M-V on a cluster against r²SCAN+rVV10": {"on_each_member's_sign": {"agree": 2, "disagree": 0}, "on_each_pair's_order": {"agree": 1, "disagree": 0}, "mean_difference": 0.185, "mean_absolute_difference_as_percent_of_the_mean_size": 8.7, "mean_absolute_difference_in_changes_between_members_as_percent_of_their_mean_size": 12.8}}}, {"quantity": "the saddle's energy from the gas, in eV", "methods_and_checks": ["Plane-wave PAW DFT on slabs in VASP 6.6.1, with no zero-point terms. A learned potential proposed the structures, r²SCAN+rVV10 converged them, and any other method is a single point on those. Where 17 saddles from the same search were set against experiments, mostly for small molecules on silicon and metals, r²SCAN+rVV10's energy from the gas was off by 0.38 eV on average (70% of their mean size), and too low in 16. Against seven measured activation energies of eliminations from silanes, halodisilanes and germanes in the gas, r²SCAN+rVV10 with zero-point terms was off by 0.18 eV on average (8%), and missed our mark on the changes between like reactions (0.28 eV off, or about 100% of their mean size). On those molecules ωB97M-V (7%) and CCSD(T) (5%) met our marks. The highest step of one atom's removal didn't predict the measured activation energies of eight whole etches of Si and SiO₂, and missed our mark. Three of those, all by halogens or their atoms, had a stage for which no path to a stable product was found, and the other five were off by 0.8 eV on average (about 80%). These checks, and any counts of repeated searches, are from calculations in our DFT code, another code. The quickest 26 of 28 steps that were searched afresh in both codes had the same sort of outcome, though in one a search found only a part of the path. Their r²SCAN+rVV10 barriers and other energies differed by a mean 0.018 eV (under 2%), and by at most 0.05 eV but for two reaction energies (0.13 and 0.28 eV), whose searches probably found different products. The other 2 weren't compared. RPBE has no dispersion term, so can put a state that dispersion binds, as it does a large adsorbed molecule, far too high. The methods' agreement is therefore also counted without it. A value “on a cluster” is a hybrid's on the slab, corrected to the named method on a cluster that is cut from it, and so isn't independent of that hybrid's."], "members": [{"member": "(OH)", "note": "Its own record lists a doubt.", "r²SCAN+rVV10": 1.44, "CCSD(T) on a cluster": 1.95, "HSE06-D3(BJ)": 1.67, "rev-vdW-DF2": 1.46, "RPBE": 2.47, "ωB97M-V on a cluster": 1.77}, {"member": "H", "note": "Its own record lists a doubt.", "r²SCAN+rVV10": 1.4, "CCSD(T) on a cluster": 1.8, "HSE06-D3(BJ)": 1.47, "rev-vdW-DF2": 1.38, "RPBE": 2.28, "ωB97M-V on a cluster": 1.59}], "agreement": {"margin": 0.03, "all methods but CCSD(T) on a cluster and RPBE and ωB97M-V on a cluster": {"on_each_member's_sign": {"agree": 2, "disagree": 0}, "on_each_pair's_order": {"agree": 1, "disagree": 0}}, "all methods": {"on_each_member's_sign": {"agree": 2, "disagree": 0}, "on_each_pair's_order": {"agree": 1, "disagree": 0}}, "HSE06-D3(BJ) against r²SCAN+rVV10": {"on_each_member's_sign": {"agree": 2, "disagree": 0}, "on_each_pair's_order": {"agree": 1, "disagree": 0}, "mean_difference": 0.15, "mean_absolute_difference_as_percent_of_the_mean_size": 10.6, "mean_absolute_difference_in_changes_between_members_as_percent_of_their_mean_size": 400.0}, "rev-vdW-DF2 against r²SCAN+rVV10": {"on_each_member's_sign": {"agree": 2, "disagree": 0}, "on_each_pair's_order": {"agree": 1, "disagree": 0}, "mean_difference": 0.0, "mean_absolute_difference_as_percent_of_the_mean_size": 1.4, "mean_absolute_difference_in_changes_between_members_as_percent_of_their_mean_size": 100.0}, "CCSD(T) on a cluster against r²SCAN+rVV10": {"on_each_member's_sign": {"agree": 2, "disagree": 0}, "on_each_pair's_order": {"agree": 1, "disagree": 0}, "mean_difference": 0.455, "mean_absolute_difference_as_percent_of_the_mean_size": 32.0, "mean_absolute_difference_in_changes_between_members_as_percent_of_their_mean_size": 275.0}, "RPBE against r²SCAN+rVV10": {"on_each_member's_sign": {"agree": 2, "disagree": 0}, "on_each_pair's_order": {"agree": 1, "disagree": 0}, "mean_difference": 0.955, "mean_absolute_difference_as_percent_of_the_mean_size": 67.3, "mean_absolute_difference_in_changes_between_members_as_percent_of_their_mean_size": 375.0}, "ωB97M-V on a cluster against r²SCAN+rVV10": {"on_each_member's_sign": {"agree": 2, "disagree": 0}, "on_each_pair's_order": {"agree": 1, "disagree": 0}, "mean_difference": 0.26, "mean_absolute_difference_as_percent_of_the_mean_size": 18.3, "mean_absolute_difference_in_changes_between_members_as_percent_of_their_mean_size": 350.0}}}, {"quantity": "the adsorption energy, in eV", "methods_and_checks": ["Plane-wave PAW DFT on slabs in VASP 6.6.1, with no zero-point terms. A learned potential proposed the structures, r²SCAN+rVV10 converged them, and any other method is a single point on those. Where 17 saddles from the same search were set against experiments, mostly for small molecules on silicon and metals, r²SCAN+rVV10's energy from the gas was off by 0.38 eV on average (70% of their mean size), and too low in 16. Against seven measured activation energies of eliminations from silanes, halodisilanes and germanes in the gas, r²SCAN+rVV10 with zero-point terms was off by 0.18 eV on average (8%), and missed our mark on the changes between like reactions (0.28 eV off, or about 100% of their mean size). On those molecules ωB97M-V (7%) and CCSD(T) (5%) met our marks. The highest step of one atom's removal didn't predict the measured activation energies of eight whole etches of Si and SiO₂, and missed our mark. Three of those, all by halogens or their atoms, had a stage for which no path to a stable product was found, and the other five were off by 0.8 eV on average (about 80%). These checks, and any counts of repeated searches, are from calculations in our DFT code, another code. The quickest 26 of 28 steps that were searched afresh in both codes had the same sort of outcome, though in one a search found only a part of the path. Their r²SCAN+rVV10 barriers and other energies differed by a mean 0.018 eV (under 2%), and by at most 0.05 eV but for two reaction energies (0.13 and 0.28 eV), whose searches probably found different products. The other 2 weren't compared. RPBE has no dispersion term, so can put a state that dispersion binds, as it does a large adsorbed molecule, far too high. The methods' agreement is therefore also counted without it. A value “on a cluster” is a hybrid's on the slab, corrected to the named method on a cluster that is cut from it, and so isn't independent of that hybrid's."], "members": [{"member": "(OH)", "note": "Its own record lists a doubt.", "r²SCAN+rVV10": -0.87, "CCSD(T) on a cluster": -0.72, "HSE06-D3(BJ)": -0.8, "rev-vdW-DF2": -0.8, "RPBE": -0.35, "ωB97M-V on a cluster": -0.76}, {"member": "H", "note": "Its own record lists a doubt.", "r²SCAN+rVV10": -0.53, "CCSD(T) on a cluster": -0.45, "HSE06-D3(BJ)": -0.49, "rev-vdW-DF2": -0.49, "RPBE": -0.09, "ωB97M-V on a cluster": -0.49}], "agreement": {"margin": 0.03, "all methods but CCSD(T) on a cluster and RPBE and ωB97M-V on a cluster": {"on_each_member's_sign": {"agree": 2, "disagree": 0}, "on_each_pair's_order": {"agree": 1, "disagree": 0}}, "all methods": {"on_each_member's_sign": {"agree": 2, "disagree": 0}, "on_each_pair's_order": {"agree": 1, "disagree": 0}}, "HSE06-D3(BJ) against r²SCAN+rVV10": {"on_each_member's_sign": {"agree": 2, "disagree": 0}, "on_each_pair's_order": {"agree": 1, "disagree": 0}, "mean_difference": 0.055, "mean_absolute_difference_as_percent_of_the_mean_size": 7.9, "mean_absolute_difference_in_changes_between_members_as_percent_of_their_mean_size": 8.8}, "rev-vdW-DF2 against r²SCAN+rVV10": {"on_each_member's_sign": {"agree": 2, "disagree": 0}, "on_each_pair's_order": {"agree": 1, "disagree": 0}, "mean_difference": 0.055, "mean_absolute_difference_as_percent_of_the_mean_size": 7.9, "mean_absolute_difference_in_changes_between_members_as_percent_of_their_mean_size": 8.8}, "CCSD(T) on a cluster against r²SCAN+rVV10": {"on_each_member's_sign": {"agree": 2, "disagree": 0}, "on_each_pair's_order": {"agree": 1, "disagree": 0}, "mean_difference": 0.115, "mean_absolute_difference_as_percent_of_the_mean_size": 16.4, "mean_absolute_difference_in_changes_between_members_as_percent_of_their_mean_size": 20.6}, "RPBE against r²SCAN+rVV10": {"on_each_member's_sign": {"agree": 2, "disagree": 0}, "on_each_pair's_order": {"agree": 1, "disagree": 0}, "mean_difference": 0.48, "mean_absolute_difference_as_percent_of_the_mean_size": 68.6, "mean_absolute_difference_in_changes_between_members_as_percent_of_their_mean_size": 23.5}, "ωB97M-V on a cluster against r²SCAN+rVV10": {"on_each_member's_sign": {"agree": 2, "disagree": 0}, "on_each_pair's_order": {"agree": 1, "disagree": 0}, "mean_difference": 0.075, "mean_absolute_difference_as_percent_of_the_mean_size": 10.7, "mean_absolute_difference_in_changes_between_members_as_percent_of_their_mean_size": 20.6}}}, {"quantity": "the reaction energy, in eV", "methods_and_checks": ["Plane-wave PAW DFT on slabs in VASP 6.6.1, with no zero-point terms. A learned potential proposed the structures, r²SCAN+rVV10 converged them, and any other method is a single point on those. Where 17 saddles from the same search were set against experiments, mostly for small molecules on silicon and metals, r²SCAN+rVV10's energy from the gas was off by 0.38 eV on average (70% of their mean size), and too low in 16. Against seven measured activation energies of eliminations from silanes, halodisilanes and germanes in the gas, r²SCAN+rVV10 with zero-point terms was off by 0.18 eV on average (8%), and missed our mark on the changes between like reactions (0.28 eV off, or about 100% of their mean size). On those molecules ωB97M-V (7%) and CCSD(T) (5%) met our marks. The highest step of one atom's removal didn't predict the measured activation energies of eight whole etches of Si and SiO₂, and missed our mark. Three of those, all by halogens or their atoms, had a stage for which no path to a stable product was found, and the other five were off by 0.8 eV on average (about 80%). These checks, and any counts of repeated searches, are from calculations in our DFT code, another code. The quickest 26 of 28 steps that were searched afresh in both codes had the same sort of outcome, though in one a search found only a part of the path. Their r²SCAN+rVV10 barriers and other energies differed by a mean 0.018 eV (under 2%), and by at most 0.05 eV but for two reaction energies (0.13 and 0.28 eV), whose searches probably found different products. The other 2 weren't compared. RPBE has no dispersion term, so can put a state that dispersion binds, as it does a large adsorbed molecule, far too high. The methods' agreement is therefore also counted without it. A value “on a cluster” is a hybrid's on the slab, corrected to the named method on a cluster that is cut from it, and so isn't independent of that hybrid's."], "members": [{"member": "(OH)", "note": "Its own record lists a doubt.", "r²SCAN+rVV10": 0.1, "CCSD(T) on a cluster": 0.14, "HSE06-D3(BJ)": 0.23, "rev-vdW-DF2": 0.21, "RPBE": 0.84, "ωB97M-V on a cluster": 0.04}, {"member": "H", "note": "Its own record lists a doubt.", "r²SCAN+rVV10": 0.21, "CCSD(T) on a cluster": 0.25, "HSE06-D3(BJ)": 0.32, "rev-vdW-DF2": 0.28, "RPBE": 0.8, "ωB97M-V on a cluster": 0.14}], "agreement": {"margin": 0.03, "all methods but CCSD(T) on a cluster and RPBE and ωB97M-V on a cluster": {"on_each_member's_sign": {"agree": 2, "disagree": 0}, "on_each_pair's_order": {"agree": 1, "disagree": 0}}, "all methods": {"on_each_member's_sign": {"agree": 2, "disagree": 0}, "on_each_pair's_order": {"agree": 0, "disagree": 1}}, "HSE06-D3(BJ) against r²SCAN+rVV10": {"on_each_member's_sign": {"agree": 2, "disagree": 0}, "on_each_pair's_order": {"agree": 1, "disagree": 0}, "mean_difference": 0.12, "mean_absolute_difference_as_percent_of_the_mean_size": 77.4, "mean_absolute_difference_in_changes_between_members_as_percent_of_their_mean_size": 18.2}, "rev-vdW-DF2 against r²SCAN+rVV10": {"on_each_member's_sign": {"agree": 2, "disagree": 0}, "on_each_pair's_order": {"agree": 1, "disagree": 0}, "mean_difference": 0.09, "mean_absolute_difference_as_percent_of_the_mean_size": 58.1, "mean_absolute_difference_in_changes_between_members_as_percent_of_their_mean_size": 36.4}, "CCSD(T) on a cluster against r²SCAN+rVV10": {"on_each_member's_sign": {"agree": 2, "disagree": 0}, "on_each_pair's_order": {"agree": 1, "disagree": 0}, "mean_difference": 0.04, "mean_absolute_difference_as_percent_of_the_mean_size": 25.8, "mean_absolute_difference_in_changes_between_members_as_percent_of_their_mean_size": 0.0}, "RPBE against r²SCAN+rVV10": {"on_each_member's_sign": {"agree": 2, "disagree": 0}, "on_each_pair's_order": {"agree": 0, "disagree": 1}, "mean_difference": 0.665, "mean_absolute_difference_as_percent_of_the_mean_size": 429.0, "mean_absolute_difference_in_changes_between_members_as_percent_of_their_mean_size": 136.4}, "ωB97M-V on a cluster against r²SCAN+rVV10": {"on_each_member's_sign": {"agree": 2, "disagree": 0}, "on_each_pair's_order": {"agree": 1, "disagree": 0}, "mean_difference": -0.065, "mean_absolute_difference_as_percent_of_the_mean_size": 41.9, "mean_absolute_difference_in_changes_between_members_as_percent_of_their_mean_size": 9.1}}}]}